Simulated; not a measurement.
{"formula": "RbTlGeS3", "space_group": "C2/m", "property": "orbital make-up of the electronic states", "method": {"name": "r²SCAN+rVV10, with Löwdin's projections of the states", "program": "our DFT code", "known_error": "In our tests on 61 crystals, our DFT code and VASP agreed within 0.05 eV on a centre and 1 point on a share nine times in ten, but another choice of orbitals often changes a share by 10 to 60% of itself, and typically moves a centre by 0.1 eV, or by 0.3 for an early metal's d and 0.7 for a metal's p."}, "notes": ["Our DFT code projects the states on free atoms' orbitals, made orthogonal by Löwdin's method, and our own script averages over energy, so counts and shares are approximate.", "A shell's centre is the mean energy of the middle 80% of its filled states, over all its element's atoms, and its marks are the means around their 10% and 90% points. Its count includes its share of the bonds, so a formally empty shell has one too.", "Energies are from the valence-band top, and states are counted down to −17 eV. A shell may have gaps between its marks, so its centre is a mean and needn't be a level. Weight in a distant band can pull a mark far out, and the centre too.", "The shares of the highest filled and the lowest empty state are means over any states that are degenerate with them. Those within 0.3 eV can differ, since a flatter band nearby can outweigh that state.", "The rest of the states lies in shells that aren't named, such as most elements' outer s, or in no orbital, as between the atoms. Most metals' empty p shells aren't projected on, so their neighbours' counts and shares take in part of that weight.", "These states are calculated without spin–orbit coupling, which would split Rb 4p and Tl 6p.", "The remaining notes are on the crystal's structure and ground state.", "The gap in r²SCAN+rVV10 is typically 20 to 30% too narrow, by our tests."], "structure": {"cell": {"a": 12.91, "b": 6.743, "c": 9.463, "beta": 124.53}, "sites": [["Rb", "4i", 0.2035, 0, 0.8264], ["Tl", "4i", 0.4013, 0, 0.6124], ["Ge", "4i", 0.1169, 0, 0.1886], ["S", "4g", 0, 0.2481, 0], ["S", "4i", 0.1108, 0, 0.4125], ["S", "4i", 0.3055, 0, 0.2444]], "relaxed_in": "r²SCAN+rVV10", "starting_structure": "a calculated one, made by putting other elements into a structure from the Materials Project or the Crystallography Open Database and relaxing it with the learned potential PET-OMat"}, "values": {"filled_shells": {"Rb 4p": {"electrons_per_atom": 6.0, "centre_eV": -10.27, "lower_mark_eV": -10.4, "upper_mark_eV": -10.1}, "Tl 6s": {"electrons_per_atom": 1.9, "centre_eV": -3.83, "lower_mark_eV": -5.4, "upper_mark_eV": -0.4}, "Tl 6p": {"electrons_per_atom": 0.9, "centre_eV": null, "lower_mark_eV": null, "upper_mark_eV": -0.7}, "Ge 4s": {"electrons_per_atom": 1.2, "centre_eV": -9.87, "lower_mark_eV": -14.6, "upper_mark_eV": -6.2}, "Ge 4p": {"electrons_per_atom": 2.2, "centre_eV": null, "lower_mark_eV": null, "upper_mark_eV": -2.6}, "S 3p": {"electrons_per_atom": 4.7, "centre_eV": -2.02, "lower_mark_eV": -5.3, "upper_mark_eV": -0.6}}, "shares_within_0.3_eV_of_the_valence_band_top_percent": {"S 3p": 68, "Tl 6s": 23, "Tl 6p": 4, "Ge 4p": 1, "the rest": 3}, "shares_within_0.3_eV_of_the_conduction_band_bottom_percent": {"S 3p": 37, "Ge 4s": 25, "Tl 6p": 20, "Ge 4p": 6, "Tl 6s": 1, "the rest": 11}, "shares_of_the_highest_filled_state_percent": {"S 3p": 68, "Tl 6s": 25, "Tl 6p": 4, "Ge 4s": 1, "the rest": 2}, "shares_of_the_lowest_empty_state_percent": {"S 3p": 35, "Ge 4s": 25, "Tl 6p": 22, "Ge 4p": 6, "Tl 6s": 1, "the rest": 11}}, "ground_state": {"method": "r²SCAN+rVV10", "program": "our DFT code", "energy_above_hull_meV_per_atom": 0, "magnetic_order": "none"}, "notes_on_the_results": {"notes": ["Part of Tl 6p lies far down, among the s bands, which pull its lower mark down to −12.7 eV, and can pull its centre too, which comes out at −3.71 eV, so neither is given as a value.", "Part of Ge 4p lies far down, among the s bands, which pull its lower mark down to −12.6 eV, and can pull its centre too, which comes out at −6.26 eV, so neither is given as a value.", "The highest energy at which Rb 4p holds most of the states is −10.05 eV, and the next band begins 2.40 eV above that."]}, "run_times": {"this_property": ["Our DFT code, r²SCAN+rVV10 single point with density of states (12 atoms, 5×5×5 k-mesh, 10×10×10 k-mesh for the density of states): 83 s on 16 vCPUs (Intel Xeon)."]}}